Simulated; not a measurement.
{"material": "amorphous SiO₂/largely crystalline HfO₂ with an oxide layer of 75% Ga and 25% Sn", "family": "dipole layers between amorphous silica and largely crystalline hafnia", "design": {"dopant": "Ga", "codopant": "Sn", "share": 25}, "added_cations_1e14_per_cm2": {"Ga": 5.44, "Sn": 1.81}, "method": "Learned potentials made this structure. NEP89 quenched the two films, and PET-MAD relaxed them, and then, with every mass set to 25 u, melted the middle of the stack at 5000 K, held it at 3200 K for 4.5 ps, cooled it to 1400 K in 9 ps and then to 100 K, and relaxed it. r²SCAN at 500 eV (PAW, Γ point, dipole correction) then relaxed it for up to 12 steps, towards 0.12 eV/Å. Atoms tagged 0 stayed where the potentials put them, and those tagged 2 moved as one body. The undoped stacks' and crystalline oxides' values were calculated beforehand in the DFT code, with the same PAW files. A threshold shift is the vacuum step of a blank, which is the same stack with a layer of HfO₂, less this stack's.", "check_against_measurements": "This method missed its check: for six elements, differences between mean shifts were 0.32 V off, where 0.25 was allowed and predicting no change gives 0.44. That supports a large change's direction, and not its size. The other quantities are unchecked. No measured shift was compared for Ga. No measured shift was compared for Sn.", "limits": "There is no silicon channel, gate metal or fixed charge, and the layer was put at the interface by hand. The potentials have no explicit long-range electrostatics. PET-MAD's energies favour large dipoles more than r²SCAN's do, so it probably exaggerates differences between layers. The slab's free faces can set its gap. The melt's height is fixed by an assumed volume for each oxide, which the added thickness mostly repeats.", "note": "This is one small glass. Its step scatters from glass to glass by 0.6 to 1.2 V, depending on the layer, so only the mean of many is a prediction. A state's shares are as the DFT code divides it among the atoms, and another division would give other shares.", "zero_of_the_shifts": "The blank only adds HfO₂ to HfO₂, which should shift nothing, yet its vacuum step lies 0.26 ± 0.05 V from that of the stack with no layer, for an unknown cause. So the zero of these shifts is unsure by about that much, and those from the blank were mostly more negative than the measured ones.", "threshold_shift_of_all_cells_V": {"mean": 0.078, "standard_error": 0.067, "cells": 119, "mean_from_the_stack_with_no_layer": 0.344}, "r2SCAN": {"vacuum_step_hafnia_less_silica_eV": -0.629, "slab_gap_eV": 1.244, "highest_filled_state_shares": {"O": 0.96, "Si": 0.0, "Hf": 0.04, "Sn": 0.0, "Ga": 0.0}, "lowest_empty_state_shares": {"O": 0.52, "Si": 0.02, "Hf": 0.01, "Sn": 0.43, "Ga": 0.02}, "threshold_shift_V": -0.766, "largest_force_left_eV_per_angstrom": 0.885, "dopants": {"Ga": {"effective_coordination_number": 4.03, "oxygen_bond_angstrom": 1.855, "share_of_its_oxygens_on_Si": 0.29, "share_of_its_oxygens_on_Hf": 0.75}, "Sn": {"effective_coordination_number": 5.42, "oxygen_bond_angstrom": 2.091, "share_of_its_oxygens_on_Si": 0.17, "share_of_its_oxygens_on_Hf": 0.83}}, "Si_O_Si_bridges": 43, "oxygens_on_one_Si": 10, "O_O_bonds": 0}, "structure_from_the_learned_potentials": {"cell_angstrom": [10.5, 10.5, 29.0], "elements": "O O Si O Si O O O O O Si Si O O O O O O O Si O O Si O O O O O Si O O O O Si O Si O Si O O Si O O O Si O O O Si O Si Si Si Si Si O O O O O O O O O Si Si Si Si O Si O Si O O O Hf O O O O O O O Hf Hf O O O O O Hf Hf O O O O O O Hf Hf O O Hf O Hf O O Hf Hf O Hf Hf O O Hf O Hf O O Hf O O O O O O Hf O Hf O O Hf O O O Hf O Hf Hf O O Hf Hf O O O Sn Sn O Ga Ga O O Ga O Ga Ga O O Ga O O O O O", "tags": "111011001000011111000100110010101011101010011011010000000011000001111111212212121112222111212211112111111221122112221222212122221122111211222112111111111111111111111", "positions_angstrom": [[10.458, 3.3, 12.183], [10.319, 4.702, 9.734], [2.104, 0.579, 9.683], [2.556, 7.418, 8.864], [10.442, 1.806, 11.582], [3.918, 1.994, 16.374], [2.048, 0.667, 8.037], [3.734, 3.728, 6.104], [1.597, 9.565, 9.988], [0.396, 8.59, 7.82], [4.088, 7.032, 8.514], [5.14, 9.681, 6.985], [4.251, 5.845, 7.426], [0.258, 0.729, 12.7], [3.628, 0.772, 10.287], [8.881, 5.789, 11.488], [0.253, 7.291, 10.125], [3.945, 5.642, 11.774], [7.866, 5.01, 7.714], [4.957, 4.532, 6.788], [5.914, 10.472, 8.186], [8.24, 10.476, 9.397], [1.022, 4.642, 8.677], [4.654, 8.32, 7.724], [6.321, 1.568, 10.355], [6.304, 9.0, 10.347], [7.579, 8.41, 8.015], [7.849, 2.363, 8.454], [6.476, 4.763, 14.232], [9.134, 9.117, 5.943], [7.797, 4.83, 15.176], [1.551, 3.405, 7.765], [7.122, 4.382, 10.068], [1.189, 8.236, 9.168], [5.157, 1.115, 12.523], [10.344, 5.902, 10.881], [4.674, 8.216, 12.283], [7.139, 3.821, 8.534], [2.436, 3.727, 12.475], [9.204, 5.132, 5.572], [0.98, 4.267, 12.942], [6.347, 9.361, 5.909], [3.873, 10.435, 6.312], [2.333, 4.721, 9.787], [5.593, 7.717, 11.032], [7.524, 7.031, 5.828], [3.676, 8.949, 16.194], [1.061, 1.619, 10.362], [2.306, 0.413, 6.453], [4.317, 3.194, 10.825], [7.704, 5.474, 6.166], [7.001, 9.549, 9.01], [0.225, 5.644, 5.959], [2.143, 3.384, 6.224], [7.676, 8.526, 6.39], [5.615, 3.677, 8.005], [6.231, 4.824, 5.759], [2.024, 1.841, 5.72], [4.955, 6.862, 9.807], [8.949, 1.836, 10.922], [0.423, 7.21, 5.503], [0.58, 5.734, 7.553], [1.295, 9.807, 5.788], [1.266, 4.502, 5.394], [0.193, 8.676, 6.228], [3.228, 4.36, 11.173], [7.367, 5.256, 11.418], [7.853, 1.481, 9.835], [6.66, 6.689, 11.587], [4.692, 3.391, 16.154], [6.872, 4.388, 12.679], [4.833, 1.674, 11.007], [9.126, 6.891, 21.771], [1.523, 8.546, 17.716], [7.376, 9.643, 23.544], [5.629, 8.354, 23.165], [5.629, 10.26, 14.764], [2.13, 4.371, 21.581], [9.035, 3.089, 17.582], [3.88, 1.961, 23.603], [7.488, 1.785, 15.994], [7.318, 3.045, 19.522], [1.378, 3.638, 17.411], [9.132, 3.112, 23.169], [0.378, 0.527, 22.07], [5.634, 4.362, 21.584], [0.382, 1.961, 23.598], [7.368, 5.534, 19.915], [0.324, 5.492, 19.899], [5.598, 3.432, 14.759], [9.127, 8.355, 23.163], [9.203, 9.534, 19.476], [3.873, 9.645, 23.539], [7.377, 7.203, 23.591], [3.64, 4.633, 16.068], [5.53, 0.498, 17.869], [9.123, 8.191, 17.939], [7.336, 0.329, 19.836], [7.378, 5.772, 22.065], [7.414, 1.678, 18.028], [8.448, 2.525, 13.754], [6.264, 8.588, 17.607], [5.676, 9.543, 19.445], [8.407, 10.354, 14.143], [2.008, 9.588, 19.39], [3.875, 7.205, 23.591], [3.878, 4.4, 23.536], [2.045, 4.21, 19.372], [9.04, 3.264, 15.403], [0.374, 9.646, 23.535], [3.876, 5.774, 22.065], [7.446, 7.006, 18.346], [3.943, 5.427, 20.043], [7.382, 1.959, 23.606], [3.878, 0.527, 22.077], [0.38, 4.402, 23.532], [1.93, 8.166, 15.669], [5.632, 9.613, 21.586], [2.129, 6.893, 21.767], [5.632, 3.109, 23.171], [2.131, 1.641, 21.782], [0.366, 0.226, 20.001], [5.628, 6.887, 21.774], [7.35, 8.267, 19.869], [2.125, 9.617, 21.581], [9.13, 4.366, 21.581], [2.131, 3.113, 23.167], [5.631, 1.638, 21.789], [7.043, 1.167, 14.123], [3.904, 0.3, 19.895], [9.129, 1.641, 21.785], [7.38, 0.524, 22.078], [0.327, 2.952, 19.53], [0.76, 9.451, 14.921], [5.789, 3.418, 17.45], [2.127, 8.357, 23.16], [9.182, 0.577, 18.078], [5.616, 4.293, 19.332], [0.377, 5.776, 22.059], [7.382, 4.399, 23.539], [9.122, 9.616, 21.584], [9.121, 4.21, 19.389], [0.314, 6.935, 18.261], [0.378, 7.206, 23.587], [3.788, 3.073, 19.185], [0.919, 6.435, 16.273], [3.943, 10.075, 13.455], [0.331, 1.827, 17.728], [2.713, 7.062, 14.229], [10.185, 0.267, 14.382], [5.309, 9.607, 16.418], [3.903, 8.379, 19.323], [10.419, 1.671, 15.709], [3.912, 6.712, 18.648], [5.599, 6.097, 14.286], [4.151, 6.597, 13.309], [1.814, 4.814, 16.008], [0.813, 5.704, 12.168], [2.032, 0.761, 18.09], [3.784, 1.48, 18.171], [9.068, 5.707, 18.025], [5.562, 6.026, 18.146], [0.375, 8.246, 19.857], [0.678, 4.233, 14.551], [2.276, 5.963, 18.321]]}, "structure_after_r2SCAN": {"cell_angstrom": [10.5, 10.5, 29.0], "elements": "O O Si O Si O O O O O Si Si O O O O O O O Si O O Si O O O O O Si O O O O Si O Si O Si O O Si O O O Si O O O Si O Si Si Si Si Si O O O O O O O O O Si Si Si Si O Si O Si O O O Hf O O O O O O O Hf Hf O O O O O Hf Hf O O O O O O Hf Hf O O Hf O Hf O O Hf Hf O Hf Hf O O Hf O Hf O O Hf O O O O O O Hf O Hf O O Hf O O O Hf O Hf Hf O O Hf Hf O O O Sn Sn O Ga Ga O O Ga O Ga Ga O O Ga O O O O O", "tags": "111011001000011111000100110010101011101010011011010000000011000001111111212212121112222111212211112111111221122112221222212122221122111211222112111111111111111111111", "positions_angstrom": [[10.402, 3.322, 12.033], [10.309, 4.72, 9.723], [2.078, 0.552, 9.646], [2.556, 7.418, 8.864], [10.44, 1.805, 11.5], [3.603, 1.984, 16.055], [2.048, 0.667, 8.037], [3.734, 3.728, 6.104], [1.56, 9.559, 10.009], [0.396, 8.59, 7.82], [4.088, 7.032, 8.514], [5.14, 9.681, 6.985], [4.251, 5.845, 7.426], [0.32, 0.781, 12.65], [3.625, 0.667, 10.162], [8.87, 5.766, 11.501], [0.248, 7.294, 10.125], [3.91, 5.576, 11.717], [7.866, 5.01, 7.714], [4.957, 4.532, 6.788], [5.914, 10.472, 8.186], [8.226, 10.487, 9.381], [1.022, 4.642, 8.677], [4.654, 8.32, 7.724], [6.306, 1.505, 10.524], [6.348, 9.02, 10.358], [7.579, 8.41, 8.015], [7.849, 2.363, 8.454], [6.312, 4.718, 14.156], [9.134, 9.117, 5.943], [7.582, 4.754, 15.141], [1.551, 3.405, 7.765], [7.111, 4.374, 10.064], [1.189, 8.236, 9.168], [4.816, 0.841, 12.503], [10.32, 5.914, 10.866], [4.687, 8.227, 12.128], [7.139, 3.821, 8.534], [2.363, 3.729, 12.516], [9.204, 5.132, 5.572], [0.872, 4.242, 12.878], [6.347, 9.361, 5.909], [3.873, 10.435, 6.312], [2.313, 4.673, 9.807], [5.661, 7.71, 10.946], [7.524, 7.031, 5.828], [3.32, 9.555, 15.477], [1.083, 1.638, 10.314], [2.306, 0.413, 6.453], [4.231, 3.066, 10.906], [7.704, 5.474, 6.166], [7.001, 9.549, 9.01], [0.225, 5.644, 5.959], [2.143, 3.384, 6.224], [7.676, 8.526, 6.39], [5.615, 3.677, 8.005], [6.231, 4.824, 5.759], [2.024, 1.841, 5.72], [4.998, 6.834, 9.778], [8.938, 1.803, 10.895], [0.423, 7.21, 5.503], [0.58, 5.734, 7.553], [1.295, 9.807, 5.788], [1.266, 4.502, 5.394], [0.193, 8.676, 6.228], [3.166, 4.271, 11.18], [7.356, 5.254, 11.398], [7.816, 1.474, 9.84], [6.672, 6.702, 11.594], [4.4, 3.361, 15.859], [6.763, 4.409, 12.621], [4.727, 1.534, 10.991], [8.768, 6.861, 21.452], [1.396, 8.489, 17.348], [7.018, 9.614, 23.226], [5.271, 8.325, 22.846], [5.729, 9.938, 14.532], [1.773, 4.341, 21.263], [8.74, 3.019, 17.361], [3.522, 1.931, 23.285], [7.196, 1.651, 15.753], [6.981, 3.039, 19.243], [1.038, 3.526, 17.204], [8.775, 3.082, 22.85], [0.02, 0.497, 21.752], [5.276, 4.333, 21.266], [0.024, 1.931, 23.279], [7.031, 5.524, 19.571], [0.02, 5.504, 19.545], [5.375, 3.385, 14.514], [8.769, 8.326, 22.845], [8.826, 9.474, 19.158], [3.516, 9.615, 23.22], [7.02, 7.174, 23.273], [3.362, 4.619, 15.666], [5.178, 0.509, 17.608], [8.786, 8.15, 17.588], [6.962, 0.292, 19.52], [7.02, 5.742, 21.746], [7.084, 1.657, 17.767], [8.319, 2.537, 13.599], [5.779, 8.518, 17.309], [5.313, 9.502, 19.174], [8.257, 10.372, 13.695], [1.709, 9.568, 19.108], [3.517, 7.176, 23.272], [3.52, 4.371, 23.218], [1.699, 4.162, 19.128], [8.964, 3.27, 15.218], [0.016, 9.616, 23.217], [3.519, 5.744, 21.746], [7.093, 6.956, 18.002], [3.552, 5.392, 19.722], [7.024, 1.929, 23.287], [3.521, 0.497, 21.758], [0.022, 4.372, 23.214], [1.602, 8.201, 15.363], [5.274, 9.584, 21.268], [1.771, 6.864, 21.448], [5.275, 3.079, 22.853], [1.773, 1.611, 21.464], [0.021, 0.221, 19.622], [5.27, 6.858, 21.456], [7.006, 8.23, 19.506], [1.768, 9.587, 21.262], [8.772, 4.336, 21.263], [1.773, 3.083, 22.848], [5.273, 1.608, 21.471], [6.91, 1.158, 13.892], [3.554, 0.256, 19.583], [8.771, 1.612, 21.466], [7.022, 0.494, 21.759], [-0.014, 2.928, 19.34], [0.326, 9.304, 14.666], [5.459, 3.386, 17.167], [1.769, 8.328, 22.842], [8.8, 0.497, 17.79], [5.276, 4.26, 19.047], [0.019, 5.746, 21.741], [7.025, 4.37, 23.221], [8.764, 9.587, 21.266], [8.777, 4.203, 19.107], [-0.025, 6.913, 17.902], [0.021, 7.176, 23.268], [3.45, 3.039, 18.888], [0.699, 6.45, 15.827], [4.092, 9.623, 13.497], [-0.022, 1.706, 17.629], [2.838, 7.724, 13.763], [9.957, 0.285, 14.174], [5.032, 9.729, 16.195], [3.545, 8.322, 19.011], [10.145, 1.561, 15.574], [3.56, 6.652, 18.347], [5.425, 6.066, 14.281], [4.1, 6.554, 13.186], [1.561, 4.766, 15.948], [0.785, 5.721, 12.175], [1.73, 0.698, 17.782], [3.432, 1.484, 17.853], [8.768, 5.678, 17.703], [5.206, 5.975, 17.841], [0.061, 8.234, 19.433], [0.424, 4.158, 14.449], [1.966, 5.836, 17.868]]}, "run_times": ["melt and quench of 2 cells with the learned potential PET-MAD, 64 runs (165 atoms): 4,170 to 7,216 s each on 4 vCPUs (AMD EPYC).", "r²SCAN relaxation, 128 runs (165 atoms): 129 to 1,462 s each on 16 vCPUs (AMD EPYC, Intel Xeon).", "HSE06 single point, 4 runs (165 atoms): 573 to 1,313 s each on 16 vCPUs (AMD EPYC, Intel Xeon)."]}